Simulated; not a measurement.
{"material": "amorphous SiO₂/largely crystalline HfO₂ with an oxide layer of 50% B and 50% Ba, at 10.9×10¹⁴ cations/cm²", "family": "thinner and thicker dipole layers between amorphous silica and largely crystalline hafnia", "design": {"dopant": "B", "codopant": "Ba", "share": 50, "cations": 12}, "added_cations_1e14_per_cm2": {"B": 5.44, "Ba": 5.44}, "method": "Learned potentials made this structure. NEP89 quenched the two films, and PET-MAD relaxed them, and then, with every mass set to 25 u, melted the middle of the stack at 5000 K, held it at 3200 K for 4.5 ps, cooled it to 1400 K in 9 ps and then to 100 K, and relaxed it. r²SCAN at 500 eV (PAW, Γ point, dipole correction) then relaxed it for up to 12 steps, towards 0.12 eV/Å. Atoms tagged 0 stayed where the potentials put them, and those tagged 2 moved as one body. The undoped stacks' and crystalline oxides' values were calculated beforehand in the DFT code, with the same PAW files. A threshold shift is the vacuum step of a blank, which is the same stack with a layer of HfO₂, less this stack's. The blank's layer has as many cations as this one. What HSE06 adds to the blank is taken from a blank with eight. No cell was tested for whether bonds still join the silica to the hafnia.", "check_against_measurements": "At this dose the method failed its check. With La, Al and Y, mean shifts from the blank were 0.37 V off, where predicting no shift gives 0.29, though the three came out in the measured order. From the stack with no layer, which wasn't the check's zero, they were 0.20 V off. The measured values were interpolated or scaled from other doses, and the other elements and quantities are unchecked at this one. No measured shift was compared for B. No measured shift was compared for Ba.", "limits": "There is no silicon channel, gate metal or fixed charge, and the layer was put at the interface by hand. The potentials have no explicit long-range electrostatics. PET-MAD's energies favour large dipoles more than r²SCAN's do, so it probably exaggerates differences between layers. The slab's free faces can set its gap. The melt's height is fixed by an assumed volume for each oxide, which the added thickness mostly repeats.", "note": "This is one small glass. Its step scatters from glass to glass by 0.6 to 1.2 V, depending on the layer, so only the mean of many is a prediction. A state's shares are as the DFT code divides it among the atoms, and another division would give other shares.", "zero_of_the_shifts": "The blank only adds HfO₂ to HfO₂, which should shift nothing, yet its vacuum step lies 0.41 ± 0.05 V from that of the stack with no layer, for an unknown cause. So the zero of these shifts is unsure by about that much, and those from the blank were mostly more negative than the measured ones.", "threshold_shift_of_all_cells_V": {"mean": -1.171, "standard_error": 0.091, "cells": 126, "mean_from_the_stack_with_no_layer": -0.758}, "r2SCAN": {"vacuum_step_hafnia_less_silica_eV": 1.06, "slab_gap_eV": 2.607, "highest_filled_state_shares": {"O": 0.95, "Si": 0.0, "Hf": 0.05, "B": 0.0, "Ba": 0.0}, "lowest_empty_state_shares": {"O": 0.69, "Si": 0.24, "Hf": 0.0, "B": 0.01, "Ba": 0.05}, "threshold_shift_V": -3.851, "largest_force_left_eV_per_angstrom": 0.105, "dopants": {"B": {"effective_coordination_number": 2.77, "oxygen_bond_angstrom": 1.352, "share_of_its_oxygens_on_Si": 0.33, "share_of_its_oxygens_on_Hf": 0.27}, "Ba": {"effective_coordination_number": 6.54, "oxygen_bond_angstrom": 2.755, "share_of_its_oxygens_on_Si": 0.35, "share_of_its_oxygens_on_Hf": 0.56}}, "Si_O_Si_bridges": 42, "oxygens_on_one_Si": 12, "O_O_bonds": 0}, "structure_from_the_learned_potentials": {"cell_angstrom": [10.5, 10.5, 30.0], "elements": "O O O O O O Si O O O O Si O Si O O O O O O Si Si O O O Si O O Si Si O O Si O O O Si Si O O O Si O Si O Si O O O O O Si Si Si O O Si Si O Si O Si O Si O O O Si O O O Si O Hf Hf O O Hf O Hf Hf O O Hf O O Hf O O O O O Hf Hf Hf O O O O O O Hf O Hf O O O Hf O Hf O Hf Hf Hf O O Hf O O O O O O Hf O O O O O O O O Hf O O O Hf Hf O O Hf Hf O O O B Ba O O B B O Ba B O O Ba O Ba O O Ba O B Ba B O O O O O", "tags": "011100101001001010101011100101000010110010110100011001110010010011011101122211221122222221111111222122221222111221111121211112221121122121222111111111111111111111111111111", "positions_angstrom": [[5.513, 0.102, 5.335], [9.491, 0.518, 9.489], [0.43, 4.846, 19.189], [5.925, 7.27, 10.256], [1.048, 9.253, 6.098], [4.401, 6.578, 8.223], [6.011, 3.822, 9.659], [0.268, 1.223, 5.294], [6.273, 2.478, 10.461], [9.171, 1.807, 7.28], [7.974, 6.078, 5.165], [2.419, 2.549, 12.958], [6.774, 4.021, 6.144], [9.333, 6.546, 7.907], [7.901, 0.766, 11.683], [2.059, 8.61, 8.412], [8.51, 8.856, 10.584], [5.366, 3.629, 8.225], [9.521, 6.661, 9.523], [2.837, 3.448, 8.785], [4.946, 7.848, 9.131], [8.251, 4.642, 5.944], [2.584, 0.69, 9.79], [7.867, 6.422, 11.566], [2.154, 4.738, 21.314], [6.03, 10.327, 8.349], [4.247, 4.987, 6.181], [6.286, 0.014, 9.899], [10.263, 1.562, 8.432], [2.513, 9.57, 9.657], [8.074, 7.434, 7.352], [4.642, 2.486, 5.926], [9.298, 1.867, 5.66], [9.106, 3.44, 5.222], [10.133, 10.196, 12.089], [2.879, 0.58, 5.834], [6.386, 1.036, 11.142], [0.192, 5.375, 17.699], [4.71, 0.629, 7.808], [7.489, 8.835, 5.239], [3.194, 7.199, 12.67], [4.408, 0.924, 6.218], [1.512, 8.994, 10.781], [0.633, 8.91, 12.111], [7.22, 0.104, 7.295], [3.992, 3.678, 15.312], [5.75, 8.758, 8.112], [9.016, 5.047, 7.333], [2.831, 7.26, 6.278], [2.494, 2.893, 11.311], [7.913, 3.543, 13.116], [1.318, 0.357, 6.214], [1.547, 7.996, 7.004], [2.182, 2.369, 9.734], [1.641, 8.914, 13.37], [10.26, 7.525, 11.979], [7.268, 7.373, 5.919], [4.265, 6.544, 6.601], [5.306, 0.725, 12.271], [5.257, 3.793, 6.613], [1.049, 0.831, 7.751], [6.659, 5.893, 10.619], [5.643, 7.14, 5.959], [7.098, 10.354, 5.683], [3.412, 3.613, 13.756], [3.934, 8.808, 9.959], [0.276, 7.023, 7.287], [9.015, 10.379, 10.881], [4.251, 5.194, 15.882], [0.515, 2.532, 9.488], [8.124, 0.929, 5.022], [9.036, 7.359, 10.912], [2.272, 9.939, 21.226], [0.435, 1.886, 24.548], [0.436, 7.14, 24.546], [5.688, 3.039, 24.969], [9.408, 1.96, 20.875], [4.0, 0.628, 20.732], [9.189, 8.29, 24.971], [9.186, 9.725, 23.442], [9.416, 0.654, 18.008], [7.98, 7.291, 19.926], [2.181, 8.288, 24.972], [7.435, 7.142, 24.551], [7.435, 0.636, 22.961], [3.935, 0.636, 22.959], [2.186, 4.474, 23.449], [5.686, 8.29, 24.978], [9.186, 5.848, 24.919], [8.658, 2.497, 18.151], [5.884, 1.844, 20.635], [5.747, 7.872, 18.048], [3.342, 6.117, 17.567], [0.543, 0.518, 20.784], [6.363, 8.596, 19.839], [0.676, 1.992, 19.066], [7.439, 3.362, 23.155], [3.936, 5.887, 22.964], [0.439, 5.879, 22.966], [5.852, 2.546, 17.521], [0.437, 3.353, 23.157], [3.935, 7.138, 24.55], [5.683, 0.598, 24.916], [2.185, 9.723, 23.441], [1.617, 5.458, 16.927], [0.436, 8.603, 23.148], [2.188, 5.846, 24.921], [5.687, 4.479, 23.445], [3.618, 1.918, 19.195], [4.542, 9.4, 17.347], [7.658, 3.336, 16.163], [5.685, 9.727, 23.447], [9.189, 4.477, 23.448], [5.456, 3.291, 19.305], [0.368, 1.023, 16.634], [9.254, 9.913, 21.402], [2.133, 1.696, 17.631], [5.531, 4.514, 21.26], [2.184, 3.035, 24.977], [7.673, 10.308, 19.239], [3.936, 3.361, 23.16], [10.096, 6.871, 17.679], [1.795, 2.06, 21.258], [3.84, 5.823, 20.756], [2.847, 6.942, 19.376], [9.185, 0.596, 24.915], [3.937, 8.61, 23.162], [0.435, 0.629, 22.963], [0.941, 2.572, 13.451], [5.846, 9.916, 21.378], [7.435, 5.888, 22.967], [3.09, 1.049, 13.091], [7.345, 5.602, 20.78], [9.186, 3.038, 24.974], [5.684, 5.848, 24.919], [4.59, 9.823, 19.292], [7.436, 1.892, 24.544], [0.484, 3.494, 20.674], [7.435, 8.61, 23.16], [2.184, 0.593, 24.913], [3.935, 1.888, 24.545], [7.706, 0.863, 20.931], [2.827, 10.434, 17.156], [3.491, 7.858, 16.508], [0.129, 9.907, 19.036], [7.309, 9.577, 16.009], [5.304, 7.306, 14.392], [2.988, 2.896, 16.311], [4.013, 9.384, 13.009], [7.495, 4.52, 13.776], [4.118, 0.251, 12.797], [5.355, 4.858, 10.846], [0.154, 7.406, 20.443], [6.32, 2.916, 16.33], [5.99, 10.05, 16.161], [5.535, 7.028, 20.798], [9.376, 1.712, 14.255], [7.018, 4.594, 19.099], [2.685, 5.465, 10.609], [9.593, 4.376, 16.933], [4.144, 4.8, 18.951], [7.631, 6.369, 17.051], [7.283, 4.869, 9.506], [8.641, 3.388, 17.173], [0.906, 8.821, 16.409], [2.955, 8.452, 12.976], [5.509, 3.016, 15.226], [7.104, 5.556, 14.385], [8.403, 10.348, 16.429], [7.499, 8.383, 15.426], [9.166, 4.7, 21.31]]}, "structure_after_r2SCAN": {"cell_angstrom": [10.5, 10.5, 30.0], "elements": "O O O O O O Si O O O O Si O Si O O O O O O Si Si O O O Si O O Si Si O O Si O O O Si Si O O O Si O Si O Si O O O O O Si Si Si O O Si Si O Si O Si O Si O O O Si O O O Si O Hf Hf O O Hf O Hf Hf O O Hf O O Hf O O O O O Hf Hf Hf O O O O O O Hf O Hf O O O Hf O Hf O Hf Hf Hf O O Hf O O O O O O Hf O O O O O O O O Hf O O O Hf Hf O O Hf Hf O O O B Ba O O B B O Ba B O O Ba O Ba O O Ba O B Ba B O O O O O", "tags": "011100101001001010101011100101000010110010110100011001110010010011011101122211221122222221111111222122221222111221111121211112221121122121222111111111111111111111111111111", "positions_angstrom": [[5.513, 0.102, 5.335], [9.486, 0.516, 9.475], [0.429, 4.392, 18.776], [5.958, 7.25, 10.23], [1.048, 9.253, 6.098], [4.401, 6.578, 8.223], [5.983, 3.804, 9.675], [0.268, 1.223, 5.294], [6.196, 2.445, 10.452], [9.171, 1.807, 7.28], [7.974, 6.078, 5.165], [2.365, 2.444, 12.886], [6.774, 4.021, 6.144], [9.333, 6.546, 7.907], [7.88, 0.727, 11.654], [2.059, 8.61, 8.412], [8.5, 8.838, 10.545], [5.366, 3.629, 8.225], [9.499, 6.642, 9.512], [2.837, 3.448, 8.785], [4.953, 7.836, 9.132], [8.251, 4.642, 5.944], [2.601, 0.667, 9.725], [7.877, 6.403, 11.559], [2.017, 4.395, 20.992], [6.03, 10.327, 8.349], [4.247, 4.987, 6.181], [6.271, 0.01, 9.894], [10.263, 1.562, 8.432], [2.53, 9.553, 9.656], [8.074, 7.434, 7.352], [4.642, 2.486, 5.926], [9.298, 1.867, 5.66], [9.106, 3.44, 5.222], [10.119, 10.17, 12.057], [2.879, 0.58, 5.834], [6.358, 1.018, 11.159], [0.153, 5.067, 17.354], [4.71, 0.629, 7.808], [7.489, 8.835, 5.239], [3.136, 7.158, 12.638], [4.408, 0.924, 6.218], [1.523, 9.012, 10.778], [0.633, 8.898, 12.093], [7.22, 0.104, 7.295], [3.953, 3.507, 15.13], [5.75, 8.758, 8.112], [9.016, 5.047, 7.333], [2.831, 7.26, 6.278], [2.507, 2.775, 11.256], [7.8, 3.265, 12.86], [1.318, 0.357, 6.214], [1.547, 7.996, 7.004], [2.191, 2.335, 9.69], [1.622, 8.883, 13.358], [10.276, 7.507, 11.929], [7.268, 7.373, 5.919], [4.265, 6.544, 6.601], [5.279, 0.673, 12.272], [5.257, 3.793, 6.613], [1.049, 0.831, 7.751], [6.669, 5.869, 10.623], [5.643, 7.14, 5.959], [7.098, 10.354, 5.683], [3.354, 3.57, 13.576], [3.945, 8.792, 9.961], [0.276, 7.023, 7.287], [8.999, 10.359, 10.859], [4.297, 4.984, 15.714], [0.522, 2.535, 9.463], [8.124, 0.929, 5.022], [9.028, 7.35, 10.9], [2.164, 9.587, 20.902], [0.307, 1.534, 24.231], [0.308, 6.788, 24.229], [5.56, 2.687, 24.653], [9.261, 1.587, 20.482], [3.89, 0.291, 20.428], [9.061, 7.938, 24.654], [9.058, 9.373, 23.126], [9.33, 0.378, 17.767], [7.841, 6.939, 19.603], [2.052, 7.936, 24.656], [7.307, 6.79, 24.234], [7.307, 0.284, 22.645], [3.807, 0.284, 22.643], [2.058, 4.122, 23.133], [5.558, 7.938, 24.662], [9.058, 5.496, 24.603], [8.645, 2.256, 17.804], [5.762, 1.497, 20.321], [5.604, 7.547, 17.704], [3.281, 5.914, 17.318], [0.438, 0.137, 20.486], [6.221, 8.234, 19.526], [0.581, 1.574, 18.769], [7.311, 3.01, 22.838], [3.808, 5.535, 22.648], [0.311, 5.527, 22.65], [5.788, 2.188, 17.241], [0.309, 3.001, 22.84], [3.807, 6.786, 24.234], [5.555, 0.246, 24.6], [2.056, 9.371, 23.124], [1.56, 5.312, 16.572], [0.307, 8.251, 22.831], [2.06, 5.494, 24.604], [5.559, 4.127, 23.128], [3.503, 1.61, 18.897], [4.474, 9.171, 17.024], [7.55, 3.115, 15.881], [5.557, 9.375, 23.13], [9.061, 4.125, 23.132], [5.323, 2.965, 19.02], [0.294, 0.727, 16.345], [9.122, 9.553, 21.077], [2.048, 1.43, 17.328], [5.4, 4.16, 20.938], [2.056, 2.683, 24.661], [7.564, 9.982, 18.894], [3.808, 3.009, 22.843], [9.978, 6.521, 17.477], [1.656, 1.708, 20.955], [3.704, 5.472, 20.465], [2.718, 6.644, 19.12], [9.056, 0.244, 24.598], [3.808, 8.258, 22.845], [0.307, 0.277, 22.646], [0.872, 2.516, 13.305], [5.729, 9.559, 21.049], [7.306, 5.536, 22.65], [3.047, 0.96, 13.084], [7.219, 5.257, 20.475], [9.058, 2.686, 24.658], [5.556, 5.496, 24.602], [4.475, 9.508, 18.967], [7.308, 1.54, 24.227], [0.365, 3.136, 20.344], [7.307, 8.258, 22.843], [2.056, 0.241, 24.596], [3.806, 1.536, 24.229], [7.583, 0.494, 20.618], [2.797, 10.228, 16.781], [3.39, 7.649, 16.229], [0.018, 9.537, 18.711], [7.324, 9.291, 15.691], [5.33, 7.18, 14.282], [2.896, 2.713, 16.055], [4.002, 9.316, 12.999], [7.37, 4.237, 13.522], [4.096, 0.184, 12.803], [5.349, 4.857, 10.854], [0.025, 7.014, 20.183], [6.236, 2.628, 16.07], [5.956, 9.65, 15.766], [5.41, 6.675, 20.474], [9.352, 1.549, 14.205], [6.898, 4.256, 18.788], [2.647, 5.356, 10.877], [9.562, 4.095, 16.52], [4.028, 4.5, 18.642], [7.544, 6.051, 16.832], [7.282, 4.822, 9.525], [8.588, 3.144, 16.84], [0.809, 8.507, 16.257], [2.928, 8.412, 12.978], [5.405, 2.738, 14.973], [6.967, 5.293, 14.082], [8.324, 10.164, 16.116], [7.639, 8.093, 15.16], [9.056, 4.364, 20.961]]}, "run_times": ["melt and quench of 2 cells with the learned potential PET-MAD, 64 runs (171 atoms): 2,115 to 7,243 s each on 4 vCPUs (AMD EPYC, Intel Xeon).", "r²SCAN relaxation, 126 runs (171 atoms): 145 to 894 s each on 16 vCPUs (AMD EPYC, Intel Xeon).", "HSE06 single point, 4 runs (171 atoms): 556 to 896 s each on 16 vCPUs (AMD EPYC, Intel Xeon)."]}